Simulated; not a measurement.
{"material": "amorphous Hf₃₅Y₃₄Zr₃₁ oxynitride with 34% N", "family": "amorphous high-κ oxides", "design": {"base": "Hf", "second": "Zr", "second_percent": 31, "third": "Y", "third_percent": 34, "fourth": null, "fourth_percent": 0, "nitrogen": 34}, "nominal_atomic_percent": {"Hf": 13.65, "N": 20.74, "O": 40.26, "Y": 13.26, "Zr": 12.09}, "method": "One cell of this glass, which learned potentials quenched from the melt and DFT then relaxed. One cell's values scatter about the glass's. Springs kept the hot anions from pairing. So fast a quench leaves more disorder than a real glass has, and the composition may really crystallise or unmix. VASP then calculated the cells in r²SCAN+rVV10 at one k-point, without spin. A cell counts as relaxed if no force is over 0.15 eV/Å. A learned potential proposes how the ions follow a strain or a field, and directions in which it slides are pinned. That can leave one cell's modulus a fifth too high. The moduli are Voigt's averages, an upper bound. Neighbours are counted within 1.32 times the cation's usual distance to its three nearest anions, and their means are over the cations. The mean bond length averages each kind of bond's median. The formation energy is from the elements' crystals and molecules, whose runs had their own cutoff and k-meshes, with no correction. The electrons' responses are plain r²SCAN's. The spectrum is of independent electrons on a finer mesh, with the empty bands raised by HSE06's shift. Tauc's line is fitted where α is 30,000 to 200,000 per cm, and no gap is given where it ends well below the cells' lowest transitions. The index is at 633 nm, from ε∞ in a finite field, with that spectrum's dispersion.", "check_against_measurements": {"summary": "Against measurements on dense films and bulk glasses of oxides and oxynitrides, this method's mean error, and its root-mean-square error in a change, were: density 1% low and 5% (45 cases); Young's modulus 18% low and 21% (29 cases); index 1% high and 3% (34 cases); dielectric constant κ 3% low and 37% (76 cases); Tauc gap 13% low and 23% (31 cases, and 1 with no value). Over amorphous materials of all sorts, they were 1% high and 2% for 50 bond lengths, and 1% high and 13% for 53 coordination numbers. No formation energy or thermal conductivity was compared.", "properties": {"density": {"bar": "met", "least_change_taken_as_resolved": "12%"}, "Young's modulus": {"bar": "missed, with an error in a change of 21% (23% among films), against a bar of 11% and 64% for predicting no change", "least_change_taken_as_resolved": "26%"}, "refractive index": {"bar": "missed, with an error in a change of 4.1% among films, against a bar of 3.5% and 19% for predicting no change", "least_change_taken_as_resolved": "7%"}, "dielectric constant κ": {"bar": "missed, with an error in a change of 37% (45% among films), against a bar of 15% and 90% for predicting no change", "least_change_taken_as_resolved": "57%"}, "Tauc gap": {"bar": "missed, with an error in a change of 23%, against a bar of 9% and 39% for predicting no change", "least_change_taken_as_resolved": "26%"}, "mean bond length": {"bar": "missed, with an error in a change of 2.7% among films, against a bar of 2% and 22% for predicting no change", "least_change_taken_as_resolved": "4%"}, "mean coordination number": {"bar": "missed, with an error in a change of 13% (15% among films), against a bar of 10% and 69% for predicting no change", "least_change_taken_as_resolved": "17%"}}}, "known_limit": "In the comparison with measurements, five of nine films with much La or Zr had a calculated κ of 1.6 to 1.8 times the measured one, though two of LaLuO₃ had a third too little. So a rise in κ that comes from adding either may not be real.", "atoms_in_the_cell": {"Hf": 14, "N": 21, "O": 40, "Y": 13, "Zr": 12}, "density_g_per_cm3": 6.914, "youngs_modulus_gpa": 135.082, "mean_coordination": 5.949, "mean_bond_length_angstrom": 2.2, "formation_energy_ev_per_atom": -3.017, "static_dielectric_constant": 22.02, "refractive_index": 2.329, "tauc_gap_ev": 3.377, "bulk_modulus_gpa": 111.868, "shear_modulus_gpa": 52.005, "electronic_dielectric_constant": 5.124, "hse06_gap_between_levels_at_gamma_ev": 3.671, "failures": [], "structure_from_the_learned_potential": {"cubic_cell_side_angstrom": 11.097, "positions_angstrom": {"Hf": [[2.588, 8.37, 7.733], [5.849, 4.701, 8.748], [10.85, 9.458, 3.753], [6.211, 4.142, 4.004], [8.496, 0.686, 1.891], [6.06, 8.761, 2.957], [0.584, 0.537, 0.904], [3.407, 0.58, 9.383], [3.623, 0.379, 1.604], [6.069, 1.978, 7.309], [9.177, 3.394, 3.78], [10.515, 3.613, 1.104], [7.799, 7.73, 8.336], [2.38, 5.538, 8.106]], "N": [[2.341, 10.285, 8.517], [1.247, 4.421, 1.231], [5.412, 0.524, 8.771], [0.225, 10.245, 10.508], [10.244, 4.941, 3.015], [0.975, 9.244, 6.571], [6.087, 7.921, 1.12], [6.728, 6.057, 7.579], [10.521, 3.103, 5.241], [9.189, 7.397, 2.02], [2.013, 1.588, 2.516], [0.828, 7.639, 3.513], [0.968, 7.06, 8.264], [9.543, 9.052, 7.982], [2.565, 7.263, 1.409], [1.672, 4.394, 6.622], [10.279, 10.52, 2.063], [4.116, 3.999, 0.918], [7.299, 3.136, 8.528], [10.145, 2.059, 2.485], [10.012, 0.954, 8.1]], "O": [[9.498, 8.533, 4.987], [4.769, 3.483, 7.466], [8.11, 10.584, 0.311], [9.98, 3.792, 8.463], [3.853, 4.949, 9.431], [6.36, 5.245, 10.657], [9.38, 6.357, 8.044], [6.934, 4.908, 2.204], [5.477, 1.043, 1.065], [3.922, 10.273, 10.964], [6.274, 8.927, 9.038], [2.424, 2.162, 8.592], [1.053, 4.679, 9.467], [8.284, 2.184, 0.301], [1.724, 1.684, 5.668], [2.347, 4.54, 4.046], [0.148, 7.295, 11.055], [2.513, 1.274, 0.006], [7.267, 10.527, 3.127], [4.943, 5.097, 5.044], [4.658, 2.778, 3.592], [10.211, 6.091, 5.631], [7.408, 2.301, 2.976], [4.5, 10.386, 3.114], [2.061, 10.054, 1.583], [1.538, 10.38, 4.086], [9.503, 4.995, 0.039], [8.393, 7.457, 10.3], [10.965, 2.16, 10.823], [6.904, 0.266, 6.32], [3.513, 6.707, 6.92], [4.157, 9.198, 6.49], [8.014, 4.92, 4.732], [4.41, 7.917, 3.869], [3.351, 7.606, 9.551], [6.752, 2.787, 5.494], [10.196, 0.08, 4.803], [7.073, 8.732, 6.6], [4.464, 1.083, 5.968], [7.018, 7.414, 4.088]], "Y": [[8.814, 10.346, 6.239], [9.648, 9.0, 0.342], [0.554, 2.621, 7.421], [2.638, 10.825, 5.9], [4.286, 6.294, 0.186], [6.082, 10.171, 10.798], [2.049, 8.807, 10.824], [6.253, 3.166, 0.883], [5.376, 7.072, 5.796], [5.93, 0.949, 4.18], [2.452, 3.43, 10.496], [3.496, 3.291, 5.68], [8.52, 4.633, 6.942]], "Zr": [[2.663, 8.513, 2.984], [9.096, 2.263, 9.43], [10.587, 5.909, 9.609], [0.064, 10.381, 8.485], [2.833, 3.544, 2.405], [0.489, 1.375, 4.035], [5.704, 10.046, 7.422], [0.568, 6.435, 1.805], [10.72, 7.754, 6.82], [8.966, 6.734, 3.931], [0.569, 4.857, 4.939], [7.619, 6.481, 0.863]]}}, "structure_relaxed_by_dft": {"cubic_cell_side_angstrom": 11.093, "positions_angstrom": {"Hf": [[2.598, 8.416, 7.681], [5.854, 4.695, 8.763], [10.68, 9.427, 3.623], [6.242, 4.186, 4.022], [8.465, 0.709, 1.854], [6.039, 8.741, 3.021], [0.581, 0.565, 0.899], [3.402, 0.527, 9.446], [3.616, 0.334, 1.691], [6.054, 1.989, 7.285], [9.2, 3.354, 3.811], [10.411, 3.578, 1.072], [7.807, 7.731, 8.331], [2.444, 5.554, 8.105]], "N": [[2.353, 10.135, 8.755], [1.191, 4.348, 1.225], [5.386, 0.535, 8.763], [0.236, 10.298, 10.5], [10.204, 4.93, 3.015], [1.051, 9.287, 6.569], [6.078, 7.961, 1.162], [6.739, 6.049, 7.582], [10.586, 3.09, 5.246], [9.226, 7.455, 2.03], [2.04, 1.542, 2.611], [0.704, 7.556, 3.488], [0.986, 7.043, 8.204], [9.596, 9.069, 8.03], [2.512, 7.158, 1.402], [1.716, 4.393, 6.607], [10.212, 10.53, 1.957], [4.094, 3.956, 0.884], [7.293, 3.141, 8.522], [10.155, 2.033, 2.482], [9.979, 0.947, 8.031]], "O": [[9.478, 8.525, 5.012], [4.773, 3.511, 7.435], [8.112, 10.702, 0.194], [9.966, 3.785, 8.478], [3.864, 4.885, 9.439], [6.372, 5.244, 10.673], [9.38, 6.374, 8.037], [6.915, 4.943, 2.212], [5.518, 0.993, 1.257], [3.967, 10.264, 11.055], [6.255, 8.9, 9.052], [2.357, 2.052, 8.633], [1.073, 4.673, 9.405], [8.349, 2.331, 0.33], [1.745, 1.559, 5.7], [2.355, 4.54, 4.009], [0.149, 7.362, 10.982], [2.538, 1.261, 0.094], [7.23, 10.5, 3.061], [4.95, 5.116, 5.06], [4.714, 2.849, 3.549], [10.221, 6.089, 5.648], [7.443, 2.32, 2.973], [4.368, 10.518, 3.406], [2.068, 9.982, 1.614], [1.348, 10.326, 4.023], [9.572, 5.162, 0.119], [8.308, 7.529, 10.313], [11.002, 2.174, 10.789], [6.898, 0.276, 6.334], [3.537, 6.723, 6.899], [4.188, 9.236, 6.502], [8.054, 4.919, 4.737], [4.362, 7.953, 3.89], [3.322, 7.486, 9.557], [6.819, 2.811, 5.496], [10.042, 0.064, 4.674], [7.116, 8.737, 6.628], [4.499, 1.189, 5.891], [7.011, 7.388, 4.085]], "Y": [[8.833, 10.404, 6.281], [9.636, 9.059, 0.234], [0.577, 2.621, 7.404], [2.887, 10.79, 5.476], [4.26, 6.26, 0.185], [6.099, 10.051, 10.87], [2.056, 8.79, 10.799], [6.217, 3.163, 0.945], [5.384, 7.08, 5.822], [5.965, 0.996, 4.131], [2.386, 3.392, 10.48], [3.513, 3.305, 5.637], [8.532, 4.626, 6.949]], "Zr": [[2.551, 8.378, 2.966], [9.063, 2.249, 9.394], [10.653, 5.944, 9.545], [0.116, 10.411, 8.472], [2.803, 3.526, 2.376], [0.48, 1.315, 4.083], [5.735, 10.046, 7.463], [0.415, 6.383, 1.733], [10.74, 7.802, 6.799], [8.998, 6.703, 3.944], [0.607, 4.886, 4.943], [7.639, 6.5, 0.87]]}}, "run_times": ["melt and quench on the learned potential PET-MAD-S 1.6 (with VASP's single points, to correct its pressure), 6 runs (100 atoms): 7,759 to 19,771 s each on 4 vCPUs (AMD EPYC).", "r²SCAN+rVV10 relaxation in VASP, 6 runs (100 atoms): 580 to 2,190 s each on 16 vCPUs (AMD EPYC).", "r²SCAN response to a field in VASP, 4 runs (100 atoms): 1,498 to 3,202 s each on 16 vCPUs (AMD EPYC, Intel Xeon).", "r²SCAN+rVV10 force constants in VASP, 4 runs (100 atoms): 747 to 950 s each on 16 vCPUs (AMD EPYC).", "r²SCAN+rVV10 elastic constants in VASP, 6 runs (100 atoms): 849 to 1,878 s each on 16 vCPUs (AMD EPYC, Intel Xeon).", "HSE06 levels in VASP, 4 runs (100 atoms): 264 to 596 s each on 16 vCPUs (AMD EPYC, Intel Xeon).", "r²SCAN optical spectrum in VASP, 4 runs (100 atoms): 714 to 974 s each on 16 vCPUs (AMD EPYC, Intel Xeon)."]}